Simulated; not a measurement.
{"formula": "Ba2NbMoN5", "space_group": "Cmc2_1", "property": "elastic stiffness", "method": {"name": "r²SCAN, from the stresses under strains of about 1% with the atoms relaxed, at 0 K", "program": "dft", "known_error": "In our tests of r²SCAN on semiconductors and insulators without moments, the bulk modulus was typically 6% from the measured one (167 crystals), and the shear modulus 4%, mostly too high (57)."}, "notes": ["The constants are the independent ones, in Voigt's notation, with x along a and y in the plane of a and b.", "The first three moduli are a polycrystal's, as Hill's means of Reuss's and Voigt's bounds, and they give the sound speeds and the Debye temperature. The hydrostatic bulk modulus is a single crystal's, in the limit of zero pressure. The minimum conductivity is Cahill's estimate of what vibrations alone would carry in the same solid fully disordered, at high temperature, and isn't the crystal's.", "An elastically stable crystal can still have unstable vibrations.", "The remaining notes are on the crystal's structure and ground state.", "The gap in r²SCAN is typically 20 to 30% too narrow, by our tests."], "caution": "Some of these results are doubtful; see the notes after them.", "structure": {"cell": {"a": 3.371, "b": 15.643, "c": 11.441}, "sites": [["Ba", "4a", 0, 0.1156, 0], ["Ba", "4a", 0, 0.1364, 0.3561], ["Nb", "4a", 0, 0.214, 0.6424], ["Mo", "4a", 0, 0.4422, 0.2334], ["N", "4a", 0, 0.0371, 0.6547], ["N", "4a", 0, 0.2929, 0.0401], ["N", "4a", 0, 0.328, 0.279], ["N", "4a", 0, 0.328, 0.6726], ["N", "4a", 0, 0.4979, 0.3671]], "relaxed_in": "r²SCAN", "starting_structure": "a calculated one from the Alexandria database"}, "values": {"bulk_modulus_GPa": 89.6, "shear_modulus_GPa": 35.5, "young_modulus_GPa": 94.1, "poisson_ratio": 0.32, "elastically_stable": true, "elastic_constants_GPa": {"C11": 214, "C12": 67.6, "C13": 40.8, "C22": 110, "C23": 83.9, "C33": 113, "C44": 44.1, "C55": 35.3, "C66": 45.9}, "density_g_per_cm3": 5.87, "hydrostatic_bulk_modulus_GPa": 87.9, "bulk_modulus_bounds_GPa": [87.9, 91.3], "shear_modulus_bounds_GPa": [29.7, 41.4], "universal_anisotropy_index": 2.0, "bulk_over_shear_modulus": 2.52, "young_moduli_along_x_y_z_GPa": [170, 40.1, 47.7], "linear_compressibilities_along_x_y_z_per_TPa": [2.56, 3.41, 5.41], "longitudinal_sound_speed_km_per_s": 4.83, "transverse_sound_speed_km_per_s": 2.46, "mean_sound_speed_km_per_s": 2.75, "debye_temperature_K": 321, "minimum_lattice_thermal_conductivity_W_per_m_K": 0.83}, "ground_state": {"method": "r²SCAN", "program": "dft", "energy_above_hull_meV_per_atom": 40, "magnetic_order": "none"}, "notes_on_the_results": {"notes": ["The crystal is so anisotropic that its polycrystal's shear modulus, and what follows from that, is only a rough guide."]}, "run_times": {"this_property": ["r²SCAN relaxation in a fixed cell for the elastic constants, 7 runs (18 atoms, 80 k-points): from 17 s (4 steps) to 41 s (8 steps) on 16 vCPUs (AMD EPYC), summing to 3.6 min."]}}